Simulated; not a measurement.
{"formula": "C2H6FeO6", "space_group": "P2_1/c", "property": "electric field gradients and quadrupole couplings", "method": {"name": "r²SCAN+U+rVV10 (U = 2.5 eV on Fe)", "program": "dft", "known_error": "In our tests on 74 crystals, none a known magnet or with a U, 83 quadrupole couplings lay typically 10% from the measured ones, but small ones can be far off, and in four salts with nearly degenerate d orbitals Fe's Mössbauer splittings were mostly 1.6 to 3 times too large."}, "notes": ["The gradients are for atoms at rest. Vzz is the tensor's principal value of largest size. A coupling is the size of eQVzz/h, for the isotope's tabulated quadrupole moment Q (Stone, IAEA, INDC(NDS)-0833, 2021). A site's number counts its element's sites in the structure's order.", "The gradients are those of the magnetic state, whose order, uneven filling of the orbitals or slight distortion can give a site a gradient or an asymmetry that the structure's symmetry forbids. Where it makes a site's atoms differ, the largest is given. An NQR line leaves out the hyperfine field of that order, which would split it.", "Our tests had no ²H. Where water or a CH₃, NH₃ or NH₄ group turns, a measured coupling is an average, and can be far smaller.", "The remaining notes are on the crystal's structure and ground state.", "In our tests on oxides, the gap in r²SCAN with a U missed measured ones by 0.5 eV on average, and was about as often too wide as too narrow.", "r²SCAN+U+rVV10 can choose the wrong magnetic order, or give one to a crystal that really has none."], "caution": "Some of these results are doubtful; see the notes after them.", "structure": {"cell": {"a": 8.694, "b": 6.988, "c": 9.36, "beta": 97.47}, "sites": [["Fe", "2a", 0, 0, 0], ["Fe", "2d", 0.5, 0, 0.5], ["H", "4e", 0.0396, 0.1486, 0.2765], ["H", "4e", 0.1658, 0.0423, 0.6221], ["H", "4e", 0.2057, 0.0972, 0.2328], ["H", "4e", 0.2623, 0.6224, 0.4491], ["H", "4e", 0.293, 0.0977, 0.9786], ["H", "4e", 0.4101, 0.7458, 0.7449], ["C", "4e", 0.1678, 0.6002, 0.0724], ["C", "4e", 0.4748, 0.2003, 0.2113], ["O", "4e", 0.0576, 0.7123, 0.0875], ["O", "4e", 0.0965, 0.1172, 0.1947], ["O", "4e", 0.2232, 0.007, 0.9229], ["O", "4e", 0.2805, 0.6411, 0.0053], ["O", "4e", 0.4056, 0.0906, 0.2875], ["O", "4e", 0.4189, 0.2469, 0.5861]], "relaxed_in": "r²SCAN+U+rVV10 (U = 2.5 eV on Fe)", "starting_structure": "a calculated one from the Materials Project"}, "values": {"sites": {"Fe1": {"Vzz_1e21_V_per_m2": 19.0, "asymmetry": 0.24}, "Fe2": {"Vzz_1e21_V_per_m2": 18.4, "asymmetry": 0.07}, "H1": {"Vzz_1e21_V_per_m2": 3.05, "asymmetry": 0.15, "isotope": "2H", "quadrupole_coupling_size_MHz": 0.211, "highest_NQR_line_MHz": 0.166}, "H2": {"Vzz_1e21_V_per_m2": 2.47, "asymmetry": 0.06, "isotope": "2H", "quadrupole_coupling_size_MHz": 0.171, "highest_NQR_line_MHz": 0.131}, "H3": {"Vzz_1e21_V_per_m2": 3.4, "asymmetry": 0.14, "isotope": "2H", "quadrupole_coupling_size_MHz": 0.235, "highest_NQR_line_MHz": 0.184}, "H4": {"Vzz_1e21_V_per_m2": 3.18, "asymmetry": 0.1, "isotope": "2H", "quadrupole_coupling_size_MHz": 0.22, "highest_NQR_line_MHz": 0.17}, "H5": {"Vzz_1e21_V_per_m2": 3.43, "asymmetry": 0.11, "isotope": "2H", "quadrupole_coupling_size_MHz": 0.237, "highest_NQR_line_MHz": 0.184}, "H6": {"Vzz_1e21_V_per_m2": 2.55, "asymmetry": 0.04, "isotope": "2H", "quadrupole_coupling_size_MHz": 0.176, "highest_NQR_line_MHz": 0.134}, "C1": {"Vzz_1e21_V_per_m2": 4.32, "asymmetry": 0.6}, "C2": {"Vzz_1e21_V_per_m2": 4.42, "asymmetry": 0.52}, "O1": {"Vzz_1e21_V_per_m2": -11.2, "asymmetry": 0.69, "Vzz_axis": "at 89° to its shortest bond (to C)", "isotope": "17O", "quadrupole_coupling_size_MHz": 6.96, "highest_NQR_line_MHz": 1.94}, "O2": {"Vzz_1e21_V_per_m2": -13.7, "asymmetry": 0.64, "Vzz_axis": "at 88° to the line to its nearest atom, an H", "isotope": "17O", "quadrupole_coupling_size_MHz": 8.47, "highest_NQR_line_MHz": 2.38}, "O3": {"Vzz_1e21_V_per_m2": -11.7, "asymmetry": 0.89, "Vzz_axis": "at 84° to the line to its nearest atom, an H", "isotope": "17O", "quadrupole_coupling_size_MHz": 7.22, "highest_NQR_line_MHz": 1.94}, "O4": {"Vzz_1e21_V_per_m2": -11.0, "asymmetry": 0.74, "Vzz_axis": "at 87° to its shortest bond (to C)", "isotope": "17O", "quadrupole_coupling_size_MHz": 6.82, "highest_NQR_line_MHz": 1.88}, "O5": {"Vzz_1e21_V_per_m2": -11.4, "asymmetry": 0.56, "Vzz_axis": "at 87° to its shortest bond (to C)", "isotope": "17O", "quadrupole_coupling_size_MHz": 7.03, "highest_NQR_line_MHz": 2.0}, "O6": {"Vzz_1e21_V_per_m2": -11.4, "asymmetry": 0.69, "Vzz_axis": "at 87° to its shortest bond (to C)", "isotope": "17O", "quadrupole_coupling_size_MHz": 7.07, "highest_NQR_line_MHz": 1.97}}}, "ground_state": {"method": "r²SCAN+U+rVV10", "program": "dft", "energy_above_hull_meV_per_atom": 84, "magnetic_order": "antiferromagnetic"}, "notes_on_the_results": {"notes": ["By Löwdin's projections, O2's p orbital along the axis of Vzz holds 1.95 electrons, and the two across it 1.59 each on average; O3's p orbital along the axis of Vzz holds 1.92 electrons, and the two across it 1.59 each on average; O6's p orbital along the axis of Vzz holds 1.81 electrons, and the two across it 1.53 each on average. These counts move charge from anions to cations, so they compare only between sites with like neighbours, and to about 0.03 electron. In our tests such counts followed large changes of a gradient, but not always those of about 10%.", "Where the asymmetry is near 1, Vzz's sign and axis say little.", "The remaining notes are on the crystal's structure and ground state.", "The electrons with a U may settle in several states, and this is the lowest that a search found in this cell."]}, "run_times": {"this_property": ["r²SCAN+U+rVV10 single point with electric field gradients (60 atoms, 72 k-points, spin-polarised): 2.1 min on 16 vCPUs (AMD EPYC).", "r²SCAN+U+rVV10 single point (60 atoms, 72 k-points, spin-polarised): 2.3 min on 16 vCPUs (AMD EPYC).", "Together these used 71 vCPU-minutes."]}}